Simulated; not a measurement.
{"formula": "HoNi4Au", "space_group": "F-43m", "property": "magnetic ordering temperature, exchange couplings and magnons", "method": {"name": "r²SCAN linear response, with a classical Monte Carlo", "program": "Our DFT code and UppASD 6.0.2"}, "notes": ["The spins are turned slightly, with all the electrons free to relax, and the energy is mapped on E = −Σ J e·e over pairs of unit vectors, so a positive J favours parallel spins.", "The Curie–Weiss temperature is much rougher than an ordering temperature, and can have the wrong sign where couplings compete.", "A coupling's neighbours are the number of such pairs that an atom of its first site has, on average.", "The values leave out spin–orbit coupling.", "The remaining notes are on the crystal's structure and ground state.", "Ho is calculated as trivalent, with its 4f electrons held in the core, so their moment and levels are left out. Its PAW file is pslibrary's, regenerated with an added f projector that was set by agreement with VASP.", "The ground state's values with spin–orbit coupling are our DFT code's without it, plus the changes that VASP finds in r²SCAN, since our DFT code can't add it with our PAW files that hold 4f electrons in the core."], "caution": "Some of these results are doubtful; see the notes after them.", "values": {"curie_temperature_without_4f_moments_K": 127, "mean_field_temperature_without_4f_moments_K": 219, "curie_weiss_temperature_without_4f_moments_K": 219, "model_keeps_the_order": true, "magnon_bandwidth_meV": 520, "mean_spins_with_what_they_induce_μB": {"Ni": 0.34}, "chief_couplings": [{"pair": "Ni–Ni", "distance_Å": 2.42, "neighbours": 3, "J_meV": 10.4}, {"pair": "Ni–Ni", "distance_Å": 2.45, "neighbours": 3, "J_meV": 7.5}, {"pair": "Ni–Ni", "distance_Å": 4.22, "neighbours": 12, "J_meV": 1.1}, {"pair": "Ni–Ni", "distance_Å": 4.87, "neighbours": 6, "J_meV": -1.5}, {"pair": "Ni–Ni", "distance_Å": 4.87, "neighbours": 6, "J_meV": 0.1}, {"pair": "Ni–Ni", "distance_Å": 6.44, "neighbours": 12, "J_meV": 0.25}, {"pair": "Ni–Ni", "distance_Å": 7.31, "neighbours": 18, "J_meV": {"from": -1.1, "to": 0.4}}]}, "structure": {"cell": {"a": 6.894}, "sites": [["Ho", "4a", 0, 0, 0], ["Ni", "16e", 0.6241, 0.6241, 0.6241], ["Au", "4c", 0.25, 0.25, 0.25]], "relaxed_in": "r²SCAN", "starting_structure": "a calculated one from the Materials Project"}, "ground_state": {"method": "r²SCAN", "program": "our DFT code", "energy_above_hull_meV_per_atom": 16, "magnetic_order_without_4f_moments": "ferromagnetic"}, "notes_on_the_results": {"notes": ["In this calculation it is a metal. The moment on Ho (0.11 μB) counts as induced, and not as a spin. Induced moments are by Hirshfeld's partitioning. The 4f spins of Ho are left out, since those electrons are held in the core. So these results are for the other spins alone. In the real crystal the 4f spins couple to those, which can change the order, its temperature and its magnons, most where the other spins' own couplings are weak.", "All of one atom's couplings add up to: Ni +56.7 meV. The model fades them out between 12 and 24 Å, and each sum is of the faded ones, though the chief couplings are given whole.", "In the model this order is stable against every small turn, so no spiral, canting or other order lies lower.", "Moments this small change their size as they turn, which the model leaves out, so the temperatures may be wrong by a factor of two or more. Couplings that oppose this order cancel 32% of those that favour it. The Monte Carlo's figure is sensitive to errors in that share.", "The magnons are from linear spin-wave theory without anisotropy, and the stiffness D of ħω = Dq² is 37 meV Å². That is an exchange stiffness A of 0.25 pJ/m. But the long waves depend too much on distant couplings for that to be given as a value. The higher magnons would be broadened by the electrons' spin flips. The model holds these small moments at a fixed size, so its magnons may be far off.", "The response is on a k-mesh of 1,000 points, with a smearing of 0.1 eV.", "A metal's distant couplings converge slowly. In our test on 142 metals of up to 16 atoms, by the force theorem, a k-mesh 1.5 times as fine, with the couplings faded out by 36 Å, changed the mean-field temperature by a median 1%. It changed those stiffnesses and magnon speeds that we would give as values by a median 3%, and one in ten by over 14%, and it reversed the order's stability against small turns in 9 of the metals.", "The remaining notes are on the crystal's structure and ground state.", "DFT often gives a metal weak moments, outside its 4f shells, that the real one lacks, so this one's may not be real."]}, "run_times": {"this_property": ["Our DFT code, r²SCAN single point (6 atoms, 6×6×6 k-mesh, spin-polarised, light settings): 8 s on 4 vCPUs (AMD EPYC).", "Our DFT code, r²SCAN single point with exchange couplings (6 atoms, 10×10×10 k-mesh, spin-polarised): 24 min on 4 vCPUs (Intel Xeon).", "UppASD, classical Heisenberg Monte Carlo temperature scan with the model's ground state and spin waves (4 spins and 5,576 couplings per cell, supercells of some thousands of spins): 9.4 min on 4 vCPUs (AMD EPYC).", "Together these used 2.2 vCPU-hours."]}}